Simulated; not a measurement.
{"formula": "YTaO4", "space_group": "C2/c", "property": "point defect", "of": {"defect": "Nd on Y's site"}, "method": {"name": "HSE06 supercell at one k-point, with the atoms held where r²SCAN left them after a search in PBEsol, and corrected for its size, with the 4f electrons of Nd held in the core, as many as Nd³⁺ has", "program": "VASP 6.6.1, with our DFT code for the band gap and the permittivities, and pydefect 0.10.1 for the correction", "known_error": "This sort of defect wasn't checked systematically, but donors' levels deeper than 0.1 eV were 0.3 eV from measured ones on average, and anion vacancies' 0.5 eV; any level at which the 4f shell of Nd gains or loses an electron is missing, and so is any charge that needs one."}, "notes": ["Charges from +2 to −2 were calculated, in a supercell of 60 atoms whose images lie 9.8 Å apart. There, at one mean-value k-point, away from Γ, VASP relaxed 15 defect structures with PBEsol, and then, with r²SCAN, the best at each charge that the defect held. A relaxation stops, often at its first step in the second functional, once it is predicted to gain under 4 meV more in the first or 8 meV in the second, and that gain is counted. One that runs out of steps may have up to 50 meV left. The size correction (after Kumagai and Oba) uses a static permittivity of 13 to 29 by axis.", "An electron that might trap itself beside it wasn't sought.", "The remaining notes are on the crystal's structure and ground state.", "In a wide-gap oxide of Ti, V, Nb, Ta, Mo or W, the gap in r²SCAN is typically 0 to 15% below the measured edge of absorption, by our tests."], "caution": "Some of these results are doubtful; see the notes after them.", "values": {"stable_charges": null, "transition_levels": null}, "structure": {"cell": {"a": 6.99, "b": 10.966, "c": 5.06, "beta": 130.65}, "sites": [["Y", "4e", 0, 0.1314, 0.25], ["Ta", "4e", 0, 0.6018, 0.25], ["O", "8f", 0.1575, 0.2903, 0.6607], ["O", "8f", 0.2426, 0.4686, 0.2118]], "relaxed_in": "r²SCAN", "starting_structure": "a calculated one from the Materials Project"}, "ground_state": {"method": "r²SCAN", "program": "our DFT code", "energy_above_hull_meV_per_atom": 0, "magnetic_order": "none"}, "notes_on_the_results": {"notes": ["VASP then ran HSE06 on two of the defect's structures and on the perfect cell, with the atoms held. Those are the states that were stable in r²SCAN or might become so, and the hybrid hasn't tested any other charge. The valence-band top is the perfect cell's highest level, moved by r²SCAN's step from its k-point to the true top, and the gap of 5.7 eV is HSE06's by our DFT code. These values leave out spin–orbit coupling, which hardly changes the ground state's gap.", "Its levels in HSE06 aren't settled, since the study in r²SCAN, with self-interaction taken out, traps a hole on it, and the hybrid binds it less than that study does, and by under 0.6 eV if at all, on a structure from that study.", "Counting from the valence-band top, the study from r²SCAN's energies, in the same gap, has (+1/0) at 0.46 eV. That study's energy at a charge of +1 isn't plain r²SCAN's, whose self-interaction tends to spread a carrier. The trapped hole's energy is taken from its orbital, as calculated in the same structure without that carrier. Not all of that study's levels are settled.", "These further numbers aren't settled. By HSE06's own states, at +1 and 0, (+1/0) lies 0.25 eV above the valence-band top.", "Another form of this crystal is 4 meV per atom lower, so this one may be unstable to a distortion that this supercell can't hold."]}, "run_times": {"this_property": ["Our DFT code, r²SCAN single point (12 atoms, 75 k-points): 8 s on 4 vCPUs (AMD EPYC).", "Our DFT code, HSE06 single point with band energies (12 atoms, 45 k-points, bands at 4 k-points): 39 s on 16 vCPUs (AMD EPYC).", "Our DFT code, r²SCAN single point with band energies (12 atoms, 147 k-points, bands at 4 k-points): 11 s on 4 vCPUs (AMD EPYC).", "Our DFT code, r²SCAN DFPT Γ-point phonons, permittivity and Born charges with their ground state (12 atoms, 75 k-points, further k-points of its own for the field's response): 18 s on 16 vCPUs (AMD EPYC).", "pydefect, finite-size charge corrections, 21 runs: 2 to 4 s each on 4 vCPUs (AMD EPYC), summing to 56 s.", "Its runs, timed or not, include those on the perfect crystal, and the semilocal search for the defect's structures."]}}